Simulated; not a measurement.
{"formula": "CrRu5Al4", "space_group": "P4/mmm", "property": "magnetic moments under pressure", "method": {"name": "r²SCAN, from cells of slightly less and more volume with the shape and atoms relaxed, at 0 K", "program": "dft", "known_error": "In our tests of r²SCAN on three strongly magnetic metals, the net moment's fall with pressure was within 12% of the measured one in two of them, but three times too small in YFe₂, and in 29 crystals whose d ln m/d ln V was 1 or more, another meta-GGA found no magnetic order in half, and typically differed by a factor of two in the rest."}, "notes": ["The remaining notes are on the crystal's structure and ground state.", "r²SCAN puts the magnetic metals Cr, Fe and Co too low in energy beside many of their compounds, so one that has been made can seem unstable, most of all where that element is among its competing phases.", "r²SCAN can give a metal moments that are too large, or that the real one lacks, and can choose the wrong order."], "values": {"log_moment_slope_with_log_volume": 3.39, "hydrostatic_bulk_modulus_GPa": 224}, "structure": {"cell": {"a": 2.97, "c": 14.965}, "sites": [["Cr", "1a", 0, 0, 0], ["Ru", "1d", 0.5, 0.5, 0.5], ["Ru", "2h", 0.5, 0.5, 0.0985], ["Ru", "2h", 0.5, 0.5, 0.299], ["Al", "2g", 0, 0, 0.202], ["Al", "2g", 0, 0, 0.4005]], "relaxed_in": "r²SCAN", "starting_structure": "a calculated one from the Alexandria database"}, "ground_state": {"method": "r²SCAN", "program": "dft", "energy_above_hull_meV_per_atom": 9, "magnetic_order": "antiferromagnetic"}, "notes_on_the_results": {"notes": ["With 2% less and more volume (steps of 0.02 in ln V), and the shape and atoms relaxed, in the same magnetic order, the pressure changes by +4.69 and −4.27 GPa, which is a bulk modulus of 224 GPa. Each 1% of volume changes a by 0.33% and c by 0.34%.", "The integral of the spin density's size, which is 0.28 μB per atom, changes by −6.48% when squeezed and by +7.07% when stretched, so d ln m/d ln V is 3.39."]}, "run_times": {"this_property": ["r²SCAN relaxation in a fixed cell, 5 runs (20 atoms, 324 k-points, spin-polarised): from 32 s (2 steps) to 61 s (3 steps) on 16 vCPUs (AMD EPYC), summing to 3.9 min."]}}